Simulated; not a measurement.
{"formula": "MgIn2Se4", "space_group": "R-3m", "property": "band gap under pressure", "method": {"name": "r²SCAN+rVV10, from cells of slightly less and more volume with the shape and atoms relaxed, at 0 K", "program": "dft", "known_error": "In our tests of r²SCAN on nine mostly stiff crystals without moments, the gap's dE/d ln V was on average 1.0 eV from the measured one and its dE/dP 7 meV per GPa, though a soft crystal's error per GPa can be many times that."}, "notes": ["Its molecules, chains or layers are only weakly bound to one another, so the modulus, and any slope per GPa, is rough."], "caution": "The crystal's structure or ground state is in some doubt; see the notes after the results.", "values": {"gap_slope_with_pressure_meV_per_GPa": 42.3, "gap_slope_with_log_volume_eV": -1.4, "least_direct_gap_slope_with_log_volume_eV": -1.36, "hydrostatic_bulk_modulus_GPa": 33.1}, "structure": {"cell": {"a": 4.067, "c": 39.796}, "sites": [["Mg", "3a", 0, 0, 0], ["In", "6c", 0, 0, 0.2366], ["Se", "6c", 0, 0, 0.1273], ["Se", "6c", 0, 0, 0.2994]], "relaxed_in": "r²SCAN+rVV10", "starting_structure": "a calculated one from the Materials Project"}, "ground_state": {"method": "r²SCAN+rVV10", "program": "dft", "energy_above_hull_meV_per_atom": 0, "band_gap_eV": 0.85, "magnetic_order": "none"}, "notes_on_the_results": {"notes": ["With 2% less and more volume (steps of 0.02 in ln V), and the shape and atoms relaxed, the pressure changes by +0.74 and −0.58 GPa, which is a bulk modulus of 33.1 GPa. Each 1% of volume changes a by 0.24% and c by 0.53%.", "The r²SCAN+rVV10 gap changes by +32 meV when squeezed and by −24 meV when stretched, so dE/d ln V is −1.40 eV and dE/dP is 42.3 meV per GPa.", "The least direct gap changes by +31 meV when squeezed and by −23 meV when stretched, so its dE/d ln V is −1.36 eV and its dE/dP is 41.1 meV per GPa.", "The remaining notes are on the crystal's structure and ground state.", "At its size, the gap in r²SCAN+rVV10 is typically 20 to 40% too narrow, by our tests, and can be under half the real one."]}, "run_times": {"this_property": ["r²SCAN+rVV10 relaxation in a fixed cell, 7 runs (7 atoms, 256 k-points): from 7 s (1 step) to 13 s (5 steps) on 16 vCPUs (AMD EPYC), summing to 71 s.", "r²SCAN+rVV10 single point with band energies, 3 runs (7 atoms, 128 k-points): from 11 s to 12 s (both of those: bands at 23 k-points) on 4 vCPUs (AMD EPYC), summing to 34 s.", "Together these used 21 vCPU-minutes."]}}